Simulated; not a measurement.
{"material": "A free film of cubic (fluorite, Fm-3m) CeO2 with (111) faces, 4 layers of cations thick, at its crystal's own lattice, bare", "series": ["A free film of cubic (fluorite, Fm-3m) CeO2 with (111) faces, at its crystal's own lattice, bare. What changes is the thickness."], "method": "Plane-wave PAW DFT in VASP 6.6.1, with static nuclei and a 600 eV cutoff, on a neutral periodic film of Ce16O32 with 14 Å of vacuum and a dipole correction. It was cut from the crystal's r²SCAN+rVV10 structure (indexed on a cell of 5.427, 5.427 and 5.427 Å at 90.0°, 90.0° and 90.0°), with a face of 7.675 × 7.675 Å at 60.0°. Energies are on a 1×2 k-mesh that is shifted off Γ. Levels are on a 2×2 one with Γ, which can miss a band's edge, and so are HSE06's energies, as differences from r²SCAN+rVV10's. One-shot HSE06 is HSE06's energy and levels on r²SCAN+rVV10's orbitals, without self-consistency. There is no vibrational energy, substrate or electrode. The learned potential PET-MAD, with an electrostatic term of ours, relaxed 262 arrangements of a face on 1 cut between the layers of cations, with the inside held, and then 10 whole films. With its steps, r²SCAN+rVV10 relaxed 1 structure. No larger cell was searched, and no other phase unless the film fell into it. Every atom was free, with no symmetry. The other functionals' values are single points on that structure and on its crystal's. By our own marks, a film keeps its phase if at most a twentieth of its middle layers' bonds break, as few are new, and as vectors they lie within 0.35 Å of the crystal's on average. A bond that moves by over 1.2 Å counts as broken.", "known_errors": ["r²SCAN+rVV10's bare surface energies, as means over Wulff shapes, against 17 measured on oxides, nearly all by calorimetry on powders: 28% off on average (our mark is 25%), and 7 are too large in size; the changes between them are 79% off (mark 50%), and 37 of 49 go the right way. This missed our marks. The measurements disagree too: monoclinic ZrO2 has 3.45 J/m² by its heat of solution (Radha et al., 2009), and 1.93 by that of adsorbing water (Drazin and Castro, 2015).", "r²SCAN+rVV10's shifts of the outer atoms, against 18 from diffraction on TiO2, Al2O3, MgO and ZnO: 64% off on average (our mark is 40%), and 12 are too large in size; 16 of 18 have the right sign. This missed our marks.", "The crystals' ionisation energies in HSE06, one-shot or self-consistent, against 9 from photoemission on oxides and GaN: 7% off on average (our mark is 10%), and 3 are too large in size; the changes between them are 71% off (mark 50%), and 24 of 27 go the right way. This missed our marks.", "A search with twice the effort, from another seed, found a lower form, by over 0.02 J/m², in 0 of 40 bare films that keep their phase. The largest gain was 0.00 J/m², or 0% of their mean surface energy.", "The records give the forms so found, but a film with no such start may have missed as much.", "In PBEsol, Quantum ESPRESSO's energies for each area differ from VASP's by 1.1% on average, in 82 of our bare films.", "On average over the 20 of our bare CeO2 films that had both, one-shot HSE06 differs from self-consistent HSE06 by 1.1% in the energy for each area, -0.05 eV (-0.7%) in the ionisation energy and +1.02 eV (+32.1%) in the gap."], "doubts": ["Some of these results are doubtful; see the notes after them."], "thickness_at_the_crystal's_density_nm": 1.25, "r²SCAN+rVV10_phase": "Of the 96 bonds that its middle has as cut, it has broken 0, and it has made 0 new. As vectors they lie 0.01 Å from the crystal's. The coordination there is 8.0. So it keeps its phase.", "energies": {"about": "The film's energy over that of its crystal, for the area of its two faces, so it's their mean.", "surface_energy_J_per_m2": {"r²SCAN+rVV10": 1.054, "r²SCAN": 0.843, "PBEsol": 0.828, "LDA": 1.021, "one-shot HSE06": 0.807, "spread_as_percent_of_the_main_value": 23}, "the_compound's_usual_phase": "cubic (fluorite, Fm-3m)", "the_film's_energy_over_that_phase's_crystal_meV_per_cation": {"r²SCAN+rVV10": 419.6, "r²SCAN": 335.5, "PBEsol": 329.4, "LDA": 406.2, "one-shot HSE06": 321.1}}, "r²SCAN+rVV10_stress": {"about": "The film's stress beyond its crystal's, as the mean of its two faces. It's positive where a face would shrink, and x is along the cell's first axis.", "surface_stress_N_per_m": {"xx": 3.59, "yy": 3.59, "xy": 0.0}}, "levels_eV": {"the_top's_vacuum_over_the_bottom's": {"r²SCAN+rVV10": 0.0, "r²SCAN": 0.0, "PBEsol": 0.0, "LDA": 0.0}, "about_the_edges": "Against the vacuum beside each face. The film's own edges are its last filled and first empty levels, wherever in the film they lie. The crystal's edges are those of the bulk, placed by the mean potential at the middle layers' cations, so they leave out surface states and confinement.", "the_film's_own_edges": {"r²SCAN+rVV10": {"top": {"ionisation_energy": 6.6, "electron_affinity": 4.47}, "bottom": {"ionisation_energy": 6.6, "electron_affinity": 4.47}, "gap": 2.13}, "one-shot HSE06": {"top": {"ionisation_energy": 7.15, "electron_affinity": 2.73}, "bottom": {"ionisation_energy": 7.14, "electron_affinity": 2.73}, "gap": 4.42}}, "the_crystal's_edges": {"r²SCAN+rVV10": {"top": {"ionisation_energy": 6.67, "electron_affinity": 4.49}, "bottom": {"ionisation_energy": 6.67, "electron_affinity": 4.49}, "gap": 2.18}, "one-shot HSE06": {"top": {"ionisation_energy": 7.21, "electron_affinity": 2.77}, "bottom": {"ionisation_energy": 7.21, "electron_affinity": 2.76}, "gap": 4.44}}}, "r²SCAN+rVV10_structure": {"about": "Coordinations are Hoppe's effective ones, with their weighted bond lengths. An anion's charge is Bader's, with its hydrogens'. A face's anions are those down to 1.2 Å under its outer layer of cations.", "space_group_within_0.05_A": "P-3m1", "its_cut_leaves_two_like_faces": true, "the_crystal": {"coordination": 8.0, "bond_A": 2.35, "bader_charge_e": 2.39, "anions": ["8 O on 4 cations at 2.35 Å, -1.19 e"]}, "layers_of_cations_from_the_top": {"coordination": [7.0, 8.0, 8.0, 7.0], "bond_A": [2.342, 2.348, 2.348, 2.342], "bader_charge_e": [2.37, 2.39, 2.39, 2.37]}, "spacings_between_them_A": [3.112, 3.137, 3.112], "their_changes_from_the_crystal's_percent": [-0.7, 0.1, -0.7], "each_face's_anions_and_any_foreign_ones_inside": {"top": ["4 O on 3 cations at 2.34 Å, -1.19 e", "4 O on 4 cations at 2.34 Å, -1.18 e"], "bottom": ["4 O on 3 cations at 2.34 Å, -1.19 e", "4 O on 4 cations at 2.34 Å, -1.18 e"]}, "cell_A": [[7.675, 0.0, 0.0], [3.837, 6.646, 0.0], [0.0, 0.0, 24.9]], "fractional_positions": {"O": "0.8331 0.3334 0.7185; 0.3331 0.3334 0.7185; 0.3331 0.8333 0.7185; 0.8331 0.8333 0.7185; 0.4998 0.0000 0.6562; 0.9998 0.0000 0.6562; 0.9998 0.5000 0.6562; 0.4998 0.5000 0.6562; 0.1665 0.6667 0.5950; 0.6665 0.6667 0.5950; 0.6665 0.1667 0.5950; 0.1665 0.1667 0.5950; 0.3332 0.3334 0.5316; 0.8331 0.3334 0.5316; 0.3332 0.8333 0.5316; 0.8332 0.8334 0.5316; 0.4998 0.0000 0.4684; 0.9999 0.5000 0.4684; 0.9999 0.0000 0.4684; 0.4999 0.5000 0.4684; 0.1665 0.6667 0.4050; 0.6666 0.1667 0.4050; 0.6665 0.6667 0.4050; 0.1665 0.1667 0.4050; 0.8332 0.3334 0.3438; 0.3332 0.8334 0.3438; 0.3333 0.3334 0.3438; 0.8333 0.8333 0.3438; 0.5000 0.0000 0.2815; 0.0000 0.4999 0.2815; 0.9999 0.0001 0.2815; 0.4999 0.5001 0.2815", "Ce": "0.6665 0.1666 0.6880; 0.1665 0.6666 0.6880; 0.6665 0.6666 0.6880; 0.1665 0.1666 0.6880; 0.4998 0.0000 0.5630; 0.9998 0.0000 0.5630; 0.9998 0.5000 0.5630; 0.4998 0.5000 0.5630; 0.3332 0.8334 0.4370; 0.8332 0.3334 0.4370; 0.8332 0.8334 0.4370; 0.3332 0.3334 0.4370; 0.1666 0.6667 0.3120; 0.1665 0.1668 0.3120; 0.6665 0.6668 0.3120; 0.6666 0.1667 0.3120"}}, "notes_on_the_results": {"doubts": ["There is no energy in PBEsol in Quantum ESPRESSO, as a run of the film or of its references failed."]}, "run_times": ["a search of the faces with the learned potential PET-MAD, 2 runs (48 atoms): 177 to 285 s each on 16 vCPUs (AMD EPYC, Intel Xeon).", "a PBEsol single point in Quantum ESPRESSO, with no result: 3 s on 16 vCPUs (Intel Xeon).", "a PBEsol single point in Quantum ESPRESSO, with no result: 2 s on 8 vCPUs (AMD EPYC)."]}